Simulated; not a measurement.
{"step": "SiClF* → SiF* + Cl*", "face": "Mo₃Si(110)", "about": "Part of a network of reactions for the thermal atomic layer deposition of Mo3Si on itself. The slab was cut from the crystal at rev-vdW-DF2's lattice (a = 4.891 Å), and is 6.7 Å thick, with its lowest 44% of atoms held and Si outermost. In rev-vdW-DF2 it had the lowest surface energy of 15 endings of 5 low-index faces that aren't polar, each in its smallest cell, at chemical potentials midway between those of the film's equilibria with its two neighbouring solids. In rev-vdW-DF2's tests of this slab with Cl, CO and an adatom, a finer k-mesh than the energies' moved an energy of adsorption by up to 0.008 eV (0.5%), a wider cell (where the site was the same) by 0.005 eV (0.3%), and more held layers by 0.05 eV (3.1%), where the percentages are of those energies' mean size.", "method": "Plane-wave PAW DFT in our DFT code. rev-vdW-DF2 made the structures and vibrations, from starts that learned potentials proposed, and r²SCAN+rVV10, optB88-vdW and RPBE are single points on those structures. optB88-vdW is close kin to rev-vdW-DF2, so their agreement shows little, and RPBE has no dispersion, so it binds large fragments too weakly. A star marks what is adsorbed. Each fragment is alone in its cell on a clean face, where a film that grows is crowded and rough. Energies are electronic, with no zero-point energy unless they say so. The slab is Mo48Si24, with its lowest 32 atoms held, in a cell of 1.35 nm² by 22.5 Å, with a dipole correction. Its k-mesh is 2×2 shifted for structures and 3×3 shifted for energies, which are extrapolated from a Gaussian smearing of 0.2 eV. Each energy had a search for lower electronic states. rev-vdW-DF2's also tested for a magnet, and the other methods have spin only where it found one. Wavenumbers are with the slab held still, so by the reduced mass the stretch of a bond to one of its atoms is too low, by up to about half where that atom is much the lighter. Reactants and products are each at their lowest found, and apart, from runs that aren't among those timed here. Atoms count as bonded within 1.22 times the sum of their covalent radii plus 0.1 Å, and hollows of different stacking aren't told apart.", "search": "The learned potential PET-MAD began 18 scans and 40 guesses with the bonds half made, and refined the lowest, which it also tried at 24 other places. Another learned potential climbed from 32 copies of the lowest tops. DFT tried 4 of the lowest paths, and a lower one may exist. Moves between sites and conformers are taken to be faster than the step. One calculator jumped between all these structures, which is the likely cause of any warning on its trajectory's energy.", "known_errors": ["Against 15 barriers of small molecules on Ru, Rh, Ir and NiAl, derived from measurements (three are those of functionals that match molecular beams, one of them RPBE), the mean absolute error was 0.41 eV (46% of the mean size) in rev-vdW-DF2, 0.50 (55%) in r²SCAN+rVV10, 0.35 (39%) in optB88-vdW and 0.16 (18%) in RPBE. On average rev-vdW-DF2 put the 7 from the gas 0.56 eV (77%) too low, the 5 splittings on the surface 0.29 eV (31%) too low and the 3 recombinations 0.28 eV (22%) too high. In rev-vdW-DF2, 29 differences between them of over 0.2 eV (0.87 on average) were 58% off, and 86% had the right sign. So rev-vdW-DF2 missed our pass mark (0.2 eV and 25%, with differences under 50% off and 85% right in sign). RPBE met it. Trends between faces are barely tested. No measured case had a halogen, a precursor or a large ligand, or was on Mo or a silicide.", "A random 162 steps were searched again on PET-MAD alone, about three times as hard and from another seed. In rev-vdW-DF2 its top was over 0.1 eV lower (about 14% of a typical barrier) in 24, and that much higher in 11. Only 10 of the lower ones were converged saddles that lead to the products, and those were at most 0.5 eV lower.", "As a test of the program alone, VASP made r²SCAN+rVV10 single points on the same structures for 1099 steps of smaller fragments without spin. Its barriers differed from our DFT code's by a mean 0.004 eV (0.6% of their mean size), and by at most 0.03."], "outcome": "The top is a saddle that was converged on DFT's forces, with a negative curvature along its mode. DFT relaxations from its two sides gave the structures before and after it. Those could stop at 0.05 eV/Å, so either may be a shelf and no true minimum.", "top_above_the_reactants_eV": {"rev-vdW-DF2": 0.44, "r²SCAN+rVV10": 0.46, "optB88-vdW": 0.46, "RPBE": 0.32, "range": "0.14 eV, 33% of their mean size (0.02 eV without RPBE)"}, "reaction_energy_eV": {"rev-vdW-DF2": 0.1, "r²SCAN+rVV10": 0.09, "optB88-vdW": 0.14, "RPBE": 0.08, "range": "0.06 eV, 59% of their mean size (0.05 eV without RPBE)", "signs": "agree"}, "rates": {"about": "By transition-state theory, at kT/h over the highest in free energy of the top and the two sides, with no tunnelling, diffusion or count of equivalent paths. Where two fragments meet, a constant is per site, and is to be multiplied by both coverages. The adsorbate's atoms vibrate harmonically on a rigid slab, with imaginary modes and those under 50 cm⁻¹ raised to that, which understates the entropy of what is loosely bound.", "°C": [200, 300, 400], "forward": {"rev-vdW-DF2_zero_point_change_to_the_top_eV": -0.02, "rev-vdW-DF2_prefactor_over_the_top_at_300_°C_per_s": "4.4e+12", "log10_rate_constant_per_s": {"rev-vdW-DF2": [8.1, 8.9, 9.5], "r²SCAN+rVV10": [7.9, 8.7, 9.3], "optB88-vdW": [7.9, 8.8, 9.4], "RPBE": [9.4, 10.0, 10.4], "range": [1.5, 1.3, 1.1], "range_without_RPBE": [0.2, 0.2, 0.2]}}, "backward": {"rev-vdW-DF2_zero_point_change_to_the_top_eV": 0.0, "rev-vdW-DF2_prefactor_over_the_top_at_300_°C_per_s": "2.7e+12", "log10_rate_constant_per_s": {"rev-vdW-DF2": [8.9, 9.5, 9.9], "r²SCAN+rVV10": [8.5, 9.2, 9.7], "optB88-vdW": [9.1, 9.7, 10.1], "RPBE": [10.0, 10.4, 10.7], "range": [1.5, 1.2, 1.0], "range_without_RPBE": [0.6, 0.5, 0.4]}}}, "in_rev-vdW-DF2": {"apart": {"SiClF*": "Si to 2 Mo and 1 Si; Cl to 1 Mo", "Cl*": "Cl to 1 Mo and 1 Si", "SiF*": "Si to 2 Mo and 2 Si"}, "along_the_path": {"before": {"eV_against_the_top_on_the_structures_mesh": 0.0, "parting_Si2–Cl3_Å": 2.17, "bonded": "Si to 2 Mo and 2 Si"}, "top": {"eV_against_the_top_on_the_structures_mesh": 0.0, "parting_Si2–Cl3_Å": 2.26, "bonded": "Si to 2 Mo and 2 Si; Cl to 1 Si"}, "after": {"eV_against_the_top_on_the_structures_mesh": -0.33, "parting_Si2–Cl3_Å": 3.33, "bonded": "Si to 2 Mo and 2 Si; Cl to 1 Mo and 1 Si"}}, "at_the_top": {"bonds_to_the_slab_Å": {"Si2–Mo(s)": [2.53, 2.56], "Si2–Si(s)": [2.59, 2.64], "Cl3–Si(s)": [2.58]}, "own_bonds_Å": {"F1–Si2": 1.62, "Si2–Cl3": 2.26}, "bader_charge_e": -0.43, "bader_charges_e": {"F1": -0.86, "Si2": 1.09, "Cl3": -0.67}, "work_function_eV": {"clean": 4.7, "with_it": 5.18}, "d_band_centre_of_the_bonded_atoms_when_clean_eV": -0.28, "largest_move_of_a_slab_atom_Å": 0.1, "wavenumbers_cm-1": "19i 65 94 136 170 204 260 357 812", "structure_Å": "F1 0.00 0.00 2.85; Si2 0.11 -0.89 1.50; Cl3 0.20 -2.87 2.57; Mo(s) -1.41 -0.99 -0.53; Mo(s) 1.70 -0.74 -0.50; Si(s) 0.19 -2.99 -0.01; Si(s) 0.13 1.26 -0.03"}}, "run_times": ["a search for a fragment's poses with the learned potential PET-MAD (75 atoms): 313 s on 16 vCPUs (AMD EPYC).", "a search for a step's saddles with the learned potential PET-MAD (75 atoms): 1,016 s on 16 vCPUs (AMD EPYC).", "rev-vdW-DF2 search for a saddle and its ends in our DFT code, with the learned potential PET-MAD choosing the steps, 2 runs (75 atoms): 501 to 995 s each on 16 vCPUs (AMD EPYC).", "rev-vdW-DF2 relaxation of a slab in our DFT code (72 atoms): 31 s on 16 vCPUs (AMD EPYC).", "rev-vdW-DF2 single point on a slab in our DFT code, with a search for lower electronic states, 3 runs (72 to 75 atoms): 19 to 404 s each on 16 vCPUs (AMD EPYC).", "r²SCAN+rVV10 single point on a slab in our DFT code, with a search for lower electronic states, 2 runs (72 to 75 atoms): 95 to 202 s each on 16 vCPUs (AMD EPYC).", "optB88-vdW single point on a slab in our DFT code, with a search for lower electronic states, 2 runs (72 to 75 atoms): 30 to 64 s each on 16 vCPUs (AMD EPYC).", "RPBE single point on a slab in our DFT code, with a search for lower electronic states, 2 runs (72 to 75 atoms): 39 to 48 s each on 16 vCPUs (AMD EPYC).", "searches for saddles and their ends with a learned potential, and not DFT (75 atoms): 19 s on one shared H100.", "rev-vdW-DF2 force constants of an adsorbate by finite differences in our DFT code (75 atoms): 317 s on 16 vCPUs (AMD EPYC)."]}